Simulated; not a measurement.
{"formula": "K2Sc2HfS6", "space_group": "C2/m", "property": "refractive index and optical absorption", "method": {"name": "r²SCAN by independent particles, moved to HSE06's gap, without excitons, local fields, phonons or spin–orbit coupling", "program": "dft", "known_error": "In our tests on 54 crystals with direct gaps over 1.2 eV, it missed the refractive index measured below the gap by 3% on average, while Abbe numbers were about a quarter too high, and absorption near the edge was often only half the measured."}, "notes": ["The onsets share the error of HSE06's gap. In our tests on 150 semiconductors to which it gave 1 to 4 eV, HSE06 missed the measured gap by 0.3 eV on average, and was up to about 1 eV too narrow in ionic ones.", "Coordinates of k are in the reciprocal axes of the conventional cell.", "The remaining notes are on the crystal's structure and ground state.", "The gap in r²SCAN is typically 20 to 30% too narrow, by our tests."], "structure": {"cell": {"a": 6.489, "b": 11.217, "c": 7.778, "beta": 106.37}, "sites": [["K", "4g", 0, 0.1681, 0], ["Sc", "4h", 0, 0.3332, 0.5], ["Hf", "2c", 0, 0, 0.5], ["S", "4i", 0.2644, 0, 0.3107], ["S", "8j", 0.2284, 0.1641, 0.6898]], "relaxed_in": "r²SCAN", "starting_structure": "a calculated one from the Alexandria database"}, "values": {"refractive_index_at_long_wavelengths": 2.29, "electronic_permittivity": 5.24, "refractive_index_at_589_nm": 2.44, "refractive_index_at_589_nm_by_polarisation": {"perpendicular to the ab plane": 2.25, "along a": 2.53, "along b": 2.53}, "birefringence_at_long_wavelengths": 0.208, "birefringence_at_589_nm": 0.286, "abbe_number": 10, "onset_of_direct_absorption_at_1_per_μm_eV": 3.41, "onset_above_band_gap_eV": 0.78, "onset_of_direct_absorption_at_10_per_μm_eV": 3.47, "direct_absorption_at_589_nm_per_μm": 0, "efficiency_of_an_ideal_solar_cell_0.5_μm_thick_by_direct_absorption_percent": 1.3}, "ground_state": {"method": "r²SCAN", "program": "dft", "energy_above_hull_meV_per_atom": 0, "magnetic_order": "none"}, "notes_on_the_results": {"notes": ["Every transition is moved up by 0.68 eV, which makes the least direct gap 3.24 eV, as in HSE06. The band gap in HSE06 is 2.63 eV, and without phonons nothing is absorbed between the two.", "The transition across r²SCAN's least direct gap, at the zone-boundary point k = (0, 1, 0), is forbidden or nearly so: its Kane energy 2|p|²/m is under 0.01 eV. The first transition at that point whose mean Kane energy is 1 eV or more lies 0.55 eV higher.", "Some polarisation reaches 1 per μm at 3.40 eV, and at 3.54 eV all of them do, a spread of 0.14 eV. The first polarisation lies at 3° from a and the last perpendicular to the ab plane, 88° apart.", "Up to 10 eV, the mean ε₂, smoothed by 0.1 eV, has peaks of 10 at 4.0 eV, 8.2 at 5.9 eV, 4.8 at 8.7 eV and 4.8 at 9.7 eV.", "Sunlight (AM1.5G) offers 4.7 mA/cm² above the band gap of 2.63 eV, of which a film 500 nm thick on a mirror, with no reflection at its front, absorbs 0.6 by direct transitions. With only the radiative loss of a perfect absorber with that gap, a film's efficiency would be 1.3%. With so indirect a gap a real film also absorbs with a phonon's help, as silicon does, and could be far more efficient."]}, "run_times": {"this_property": ["HSE06 single point with band energies (11 atoms, 36 k-points, bands at 5 k-points): 23 s on 16 vCPUs (Intel Xeon).", "r²SCAN single point with independent-particle optics (11 atoms, 63 k-points, 116 bands, k·p interpolation between the k-points): 1.8 min on 4 vCPUs (Intel Xeon).", "r²SCAN single point with independent-particle optics (11 atoms, 63 k-points, 1 k-point for the optics, 38 empty bands): 31 s on 4 vCPUs (Intel Xeon).", "Together these used 15 vCPU-minutes."]}}